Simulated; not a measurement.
{"formula": "CsKBr2F2", "space_group": "I4mm", "property": "effective masses", "method": {"name": "r²SCAN+rVV10 without spin–orbit coupling or phonons, as the bare bands' conductivity masses, averaged over each edge's carriers at 300 K", "program": "The DFT code and BoltzTraP2 26.3.1", "known_error": "In our tests against HSE06 with spin–orbit coupling, r²SCAN's mean masses were 8% off for the electrons of 12 semiconductors and 13% off for the holes of nine, which were mostly too light."}, "notes": ["A carrier's mass is the harmonic mean over directions.", "The distance to the next band is the least at one k-point, among the states within 0.1 eV of the edge.", "Values are capped at 50 mₑ. A heavier mass is only rough, and the interpolation's noise can make it far too light.", "Coordinates of k are in the reciprocal axes of the conventional cell.", "The remaining notes are on the crystal's structure and ground state.", "The gap of a halide in r²SCAN+rVV10 is typically 25 to 35% too narrow, by our tests."], "values": {"electron_mass_mₑ": 1.6, "electron_masses_by_direction_mₑ": {"in the ab plane": 2.9, "along c": 0.85}, "electron_density_of_states_mass_mₑ": 1.7, "effective_density_of_conduction_states_at_300_K_per_cm3": 5.6e+19, "conduction_bottom_at": "zone-boundary point k = (0, 0, 1)", "distance_to_the_next_conduction_band_eV": 2.74, "hole_mass_mₑ": 2.3, "hole_masses_by_direction_mₑ": {"in the ab plane": 1.5, "along c": "over 50"}, "hole_density_of_states_mass_mₑ": 8.1, "effective_density_of_valence_states_at_300_K_per_cm3": 5.8e+20, "valence_top_at": "zone-boundary point k = (0.5, 0, 0.5)", "distance_to_the_next_valence_band_eV": 0.06}, "structure": {"cell": {"a": 4.025, "c": 19.864}, "sites": [["Cs", "2a", 0, 0, 0], ["K", "2a", 0, 0, 0.3446], ["Br", "2a", 0, 0, 0.6166], ["Br", "2a", 0, 0, 0.7365], ["F", "2a", 0, 0, 0.4711], ["F", "2a", 0, 0, 0.8513]], "relaxed_in": "r²SCAN+rVV10", "starting_structure": "a calculated one from the Open Quantum Materials Database"}, "ground_state": {"method": "r²SCAN+rVV10", "program": "dft", "energy_above_hull_meV_per_atom": 35, "magnetic_order": "none"}, "notes_on_the_results": {"notes": ["Holes, whose edge lies at the zone-boundary point k = (0.5, 0, 0.5): 1.53 mₑ in the ab plane and 250 along c, with a harmonic mean of 2.29. Their density-of-states mass, with all bands and valleys, is 8.13 mₑ. At the edge's own wavevector, the next band lies 0.94 eV lower. Among the states within 0.1 eV of the edge, that vertical distance falls to about 0.06 eV."]}, "run_times": {"this_property": ["r²SCAN+rVV10 single point with band energies, 2 runs (6 atoms, 64 k-points): 4 s (bands at 1 k-point) and 18 s (bands at 48 k-points) on 4 vCPUs.", "r²SCAN+rVV10 single point with band energies, 4 runs (6 atoms, 64 k-points): from 11 s to 14 s (both of those: bands at 320 k-points) on 16 vCPUs (Intel Xeon), summing to 50 s.", "BoltzTraP2, band interpolation and Boltzmann transport (6 atoms, 3 bands, 447 irreducible k-points): 6 s on 4 vCPUs (AMD EPYC).", "Together these used 15 vCPU-minutes."]}}